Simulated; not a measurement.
{"formula": "La2Ru2Zn3", "space_group": "C2/m", "property": "plasma frequency and Fermi velocity", "method": {"name": "r²SCAN", "program": "The DFT code and BoltzTraP2 26.3.1", "known_error": "In our tests on 28 metals, its plasma frequencies missed the measured ones by 13% in the median and were mostly too high, most of all in the magnets Fe and FeSn, at 1.7 and 2.6 times the measured."}, "notes": ["BoltzTraP2 interpolated the bands from 3032 irreducible k-points. The sums over the Fermi surface are at 300 K, without spin–orbit coupling. The plasma frequency is Drude's, unscreened. All electrons are taken to have one mean free path λ, which isn't calculated. Correlations that make electrons heavier are left out."], "values": {"plasma_frequency_eV": 2.81, "rms_fermi_velocity_1e5_m_per_s": 3.29, "resistivity_times_mean_free_path_1e-16_ohm_m2": 22.5, "lowest_plasma_frequency_eV": 2.03, "highest_plasma_frequency_eV": 3.57, "resistivity_times_mean_free_path_along_best_axis_1e-16_ohm_m2": 15.3, "resistivity_times_mean_free_path_along_worst_axis_1e-16_ohm_m2": 36.7}, "structure": {"cell": {"a": 9.889, "b": 4.046, "c": 7.662, "beta": 113.38}, "sites": [["La", "4i", 0.3649, 0, 0.2387], ["Ru", "4i", 0.3806, 0, 0.8], ["Zn", "2a", 0, 0, 0], ["Zn", "4i", 0.1558, 0, 0.4478]], "relaxed_in": "r²SCAN", "starting_structure": "a calculated one from the Open Quantum Materials Database"}, "ground_state": {"method": "r²SCAN", "program": "dft", "energy_above_hull_meV_per_atom": 39, "magnetic_order": "none"}, "notes_on_the_results": {"notes": ["The plasma frequency is 3.57 eV along b, 2.61 at 2° from [101] and 2.03 at 14° from [10−1], with a root mean square of 2.81. On their own k-mesh, these sums have 0.56 states per eV and atom at the Fermi level.", "The resistivity times λ is 15.3 × 10⁻¹⁶ Ω m² along b, 24.4 at 8° from [101] and 36.7 at 8° from [10−1], with a harmonic mean of 22.5."]}, "run_times": {"this_property": ["r²SCAN single point with band energies, 8 runs (7 atoms, 375 k-points): from 10 s (bands at 144 k-points) to 24 s (bands at 1,516 k-points) on 16 vCPUs (AMD EPYC), summing to 2.1 min.", "BoltzTraP2, band interpolation and Boltzmann transport, 4 runs (7 atoms, 5 bands): from 4 s (144 irreducible k-points) to 36 s (3,032 irreducible k-points) on 4 vCPUs (AMD EPYC), summing to 49 s.", "Together these used 37 vCPU-minutes."]}}